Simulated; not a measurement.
{"material": "amorphous SiO₂/largely crystalline HfO₂ with an oxide layer of 75% Mo and 25% La", "family": "dipole layers between amorphous silica and largely crystalline hafnia", "design": {"dopant": "Mo", "codopant": "La", "share": 25}, "added_cations_1e14_per_cm2": {"La": 1.81, "Mo": 5.44}, "method": "Learned potentials made this structure. NEP89 quenched the two films, and PET-MAD relaxed them, and then, with every mass set to 25 u, melted the middle of the stack at 5000 K, held it at 3200 K for 4.5 ps, cooled it to 1400 K in 9 ps and then to 100 K, and relaxed it. r²SCAN at 500 eV (PAW, Γ point, dipole correction) then relaxed it for up to 12 steps, towards 0.12 eV/Å. Atoms tagged 0 stayed where the potentials put them, and those tagged 2 moved as one body. The undoped stacks' and crystalline oxides' values were calculated beforehand in the DFT code, with the same PAW files. A threshold shift is the vacuum step of a blank, which is the same stack with a layer of HfO₂, less this stack's.", "check_against_measurements": "This method missed its check: for six elements, differences between mean shifts were 0.32 V off, where 0.25 was allowed and predicting no change gives 0.44. That supports a large change's direction, and not its size. The other quantities are unchecked. No measured shift was compared for Mo.", "limits": "There is no silicon channel, gate metal or fixed charge, and the layer was put at the interface by hand. The potentials have no explicit long-range electrostatics. PET-MAD's energies favour large dipoles more than r²SCAN's do, so it probably exaggerates differences between layers. The slab's free faces can set its gap. The melt's height is fixed by an assumed volume for each oxide, which the added thickness mostly repeats.", "note": "This is one small glass. Its step scatters from glass to glass by 0.6 to 1.2 V, depending on the layer, so only the mean of many is a prediction. A state's shares are as the DFT code divides it among the atoms, and another division would give other shares.", "zero_of_the_shifts": "The blank only adds HfO₂ to HfO₂, which should shift nothing, yet its vacuum step lies 0.26 ± 0.05 V from that of the stack with no layer, for an unknown cause. So the zero of these shifts is unsure by about that much, and those from the blank were mostly more negative than the measured ones.", "threshold_shift_of_all_cells_V": {"mean": -0.326, "standard_error": 0.084, "cells": 125, "mean_from_the_stack_with_no_layer": -0.053}, "r2SCAN": {"vacuum_step_hafnia_less_silica_eV": -2.138, "slab_gap_eV": 2.553, "highest_filled_state_shares": {"Si": 0.04, "O": 0.94, "Hf": 0.0, "Mo": 0.0, "La": 0.02}, "lowest_empty_state_shares": {"Si": 0.0, "O": 0.37, "Hf": 0.04, "Mo": 0.58, "La": 0.01}, "threshold_shift_V": 0.116, "largest_force_left_eV_per_angstrom": 0.106, "dopants": {"La": {"effective_coordination_number": 4.83, "oxygen_bond_angstrom": 2.395, "share_of_its_oxygens_on_Si": 0.33, "share_of_its_oxygens_on_Hf": 0.25}, "Mo": {"effective_coordination_number": 4.15, "oxygen_bond_angstrom": 1.795, "share_of_its_oxygens_on_Si": 0.12, "share_of_its_oxygens_on_Hf": 0.5}}, "Si_O_Si_bridges": 45, "oxygens_on_one_Si": 6, "O_O_bonds": 0}, "structure_from_the_learned_potentials": {"cell_angstrom": [10.5, 10.5, 31.0], "elements": "Si O Si O Si O Si Si O O O Si O Si O O O Si O O O O Si O Si O O O O Si O O O O O O Si Si Si Si Si O O O O O Si O O O O O O O O O Si O O O Si Si O O O Si O Si O O Si Si O O Hf Hf O O Hf O Hf O O O O Hf Hf O Hf O Hf O O Hf O O O O O Hf O Hf O O O O Hf O O O O Hf O O Hf O O Hf Hf O O Hf O Hf Hf O Hf O O O Hf O O O Hf O O O O O O Hf Hf O Mo O O O O O O O O O O Mo La O O La O O O Mo Mo O O O O O O Mo Mo", "tags": "01010000111111011111110110011001001011101000011110000010000101001101001012122112212112211222111221112121111122121111221112221212122122122212122211111111111111111111111111111", "positions_angstrom": [[3.743, 9.258, 7.507], [3.413, 3.878, 10.783], [0.996, 9.025, 6.665], [3.22, 1.412, 10.595], [5.669, 6.847, 7.673], [3.729, 0.395, 7.72], [1.188, 6.043, 6.346], [9.689, 3.949, 6.115], [6.014, 8.003, 13.794], [6.923, 6.669, 19.555], [7.341, 9.82, 12.434], [8.715, 1.169, 9.543], [1.427, 7.7, 10.603], [3.788, 5.126, 11.728], [6.398, 7.084, 9.098], [9.211, 4.802, 11.53], [2.185, 0.548, 12.848], [8.568, 6.195, 10.738], [0.449, 4.33, 9.9], [8.884, 10.322, 10.408], [4.841, 4.767, 12.866], [0.731, 2.305, 11.482], [3.985, 4.706, 6.467], [2.66, 8.444, 12.848], [1.847, 1.052, 11.347], [5.349, 4.508, 5.542], [6.988, 3.467, 7.375], [8.868, 2.498, 10.508], [6.132, 0.072, 15.777], [10.188, 5.199, 8.78], [9.614, 4.097, 7.742], [9.872, 9.47, 12.767], [8.946, 6.193, 9.065], [3.477, 3.138, 6.706], [2.429, 5.834, 12.244], [4.702, 2.614, 8.788], [3.134, 9.88, 13.486], [5.892, 9.132, 12.625], [4.31, 2.587, 10.37], [4.295, 1.884, 7.403], [10.145, 3.421, 10.949], [2.595, 9.152, 6.358], [4.532, 5.652, 7.718], [8.241, 4.316, 5.409], [0.747, 9.041, 8.276], [4.414, 6.194, 10.657], [1.759, 7.29, 12.156], [5.681, 8.352, 11.235], [8.747, 7.756, 11.173], [8.18, 1.117, 6.371], [0.695, 7.567, 5.999], [9.844, 1.242, 8.38], [0.072, 10.287, 6.177], [0.232, 5.026, 5.528], [1.38, 10.28, 10.431], [2.716, 5.594, 5.942], [6.854, 4.629, 6.224], [5.634, 1.477, 6.591], [7.288, 1.22, 8.782], [5.65, 2.46, 11.225], [9.772, 1.103, 6.729], [8.692, 9.338, 11.664], [5.046, 8.304, 7.17], [3.22, 8.6, 8.9], [7.008, 5.907, 11.181], [5.816, 6.905, 10.58], [6.85, 6.189, 6.734], [1.726, 8.929, 9.578], [0.929, 5.877, 7.957], [10.278, 2.436, 5.931], [10.033, 8.208, 13.792], [7.044, 1.832, 7.286], [7.93, 1.96, 17.077], [3.062, 3.1, 23.578], [5.521, 8.458, 19.986], [1.813, 6.592, 25.164], [5.916, 4.847, 25.588], [0.966, 3.357, 15.69], [2.848, 9.902, 21.428], [0.666, 4.843, 25.591], [1.813, 3.094, 25.164], [6.827, 1.346, 21.72], [8.311, 3.094, 23.579], [1.144, 2.735, 20.818], [5.494, 1.759, 18.109], [9.725, 8.342, 24.06], [7.063, 3.095, 25.165], [7.015, 4.933, 21.593], [2.911, 3.236, 21.513], [0.669, 8.343, 25.585], [4.475, 8.346, 24.06], [5.59, 10.096, 23.775], [4.278, 4.881, 21.946], [5.429, 1.367, 20.229], [2.55, 7.438, 16.965], [0.668, 1.345, 25.587], [8.31, 6.598, 23.578], [9.397, 1.332, 21.937], [1.311, 0.294, 20.603], [5.532, 4.809, 20.238], [3.109, 4.848, 25.536], [8.252, 6.69, 21.456], [0.339, 6.591, 23.775], [6.603, 10.154, 19.871], [4.186, 6.472, 19.781], [1.846, 8.199, 21.161], [8.103, 10.051, 21.447], [9.384, 8.374, 21.943], [0.341, 3.095, 23.774], [3.06, 10.094, 23.577], [5.93, 3.302, 15.911], [9.726, 4.843, 24.061], [2.884, 2.006, 17.27], [1.017, 9.548, 17.723], [8.362, 6.269, 18.147], [9.331, 2.974, 19.942], [8.36, 1.348, 25.536], [1.812, 10.093, 25.162], [4.295, 6.393, 17.491], [3.968, 1.35, 21.858], [0.954, 4.321, 18.427], [9.726, 1.345, 24.061], [5.918, 1.345, 25.59], [7.062, 6.595, 25.163], [8.036, 3.036, 21.503], [3.11, 8.345, 25.535], [2.994, 6.692, 21.47], [3.11, 1.346, 25.53], [5.461, 4.764, 18.14], [8.357, 4.846, 25.533], [4.475, 4.846, 24.061], [9.509, 4.769, 21.97], [8.361, 8.345, 25.536], [8.31, 10.096, 23.579], [0.162, 4.526, 20.247], [5.589, 3.095, 23.776], [3.06, 6.595, 23.578], [5.918, 8.348, 25.587], [6.946, 8.273, 21.5], [0.337, 10.094, 23.774], [4.083, 10.138, 19.832], [4.478, 1.345, 24.059], [7.064, 10.095, 25.165], [5.589, 6.597, 23.773], [10.459, 1.286, 19.904], [7.607, 7.374, 16.653], [4.677, 10.121, 12.94], [5.007, 8.259, 18.012], [4.338, 8.35, 21.832], [7.976, 4.452, 17.671], [7.355, 5.367, 14.5], [0.508, 8.591, 15.055], [4.183, 3.174, 20.03], [1.822, 5.097, 21.235], [9.227, 10.474, 19.768], [1.924, 3.486, 17.072], [4.077, 10.369, 17.035], [3.097, 4.835, 16.817], [6.685, 3.091, 19.867], [6.769, 3.636, 12.698], [7.741, 1.886, 14.109], [10.193, 7.035, 17.37], [0.374, 7.089, 12.978], [0.93, 8.151, 16.777], [6.94, 6.945, 15.011], [8.607, 7.655, 14.255], [3.131, 9.902, 15.083], [8.937, 10.235, 15.555], [9.494, 6.209, 19.84], [0.424, 1.631, 18.311], [5.332, 6.518, 15.82], [6.496, 3.198, 17.493], [7.699, 0.89, 15.573]]}, "structure_after_r2SCAN": {"cell_angstrom": [10.5, 10.5, 31.0], "elements": "Si O Si O Si O Si Si O O O Si O Si O O O Si O O O O Si O Si O O O O Si O O O O O O Si Si Si Si Si O O O O O Si O O O O O O O O O Si O O O Si Si O O O Si O Si O O Si Si O O Hf Hf O O Hf O Hf O O O O Hf Hf O Hf O Hf O O Hf O O O O O Hf O Hf O O O O Hf O O O O Hf O O Hf O O Hf Hf O O Hf O Hf Hf O Hf O O O Hf O O O Hf O O O O O O Hf Hf O Mo O O O O O O O O O O Mo La O O La O O O Mo Mo O O O O O O Mo Mo", "tags": "01010000111111011111110110011001001011101000011110000010000101001101001012122112212112211222111221112121111122121111221112221212122122122212122211111111111111111111111111111", "positions_angstrom": [[3.743, 9.258, 7.507], [3.431, 3.907, 10.776], [0.996, 9.025, 6.665], [3.257, 1.435, 10.645], [5.669, 6.847, 7.673], [3.729, 0.395, 7.72], [1.188, 6.043, 6.346], [9.689, 3.949, 6.115], [6.048, 8.059, 13.765], [6.985, 6.944, 19.566], [7.366, 9.857, 12.404], [8.716, 1.17, 9.535], [1.434, 7.73, 10.627], [3.789, 5.152, 11.729], [6.398, 7.084, 9.098], [9.222, 4.807, 11.525], [2.192, 0.548, 12.861], [8.574, 6.201, 10.735], [0.456, 4.323, 9.892], [8.896, 10.305, 10.367], [4.844, 4.803, 12.871], [0.748, 2.316, 11.496], [3.985, 4.706, 6.467], [2.715, 8.455, 12.859], [1.868, 1.066, 11.358], [5.349, 4.508, 5.542], [6.988, 3.467, 7.375], [8.89, 2.49, 10.505], [6.205, 0.249, 15.9], [10.188, 5.199, 8.78], [9.614, 4.097, 7.742], [9.898, 9.524, 12.733], [8.946, 6.193, 9.065], [3.477, 3.138, 6.706], [2.429, 5.853, 12.257], [4.702, 2.614, 8.788], [3.169, 9.9, 13.49], [5.916, 9.178, 12.589], [4.332, 2.614, 10.376], [4.295, 1.884, 7.403], [10.157, 3.422, 10.948], [2.595, 9.152, 6.358], [4.532, 5.652, 7.718], [8.241, 4.316, 5.409], [0.747, 9.041, 8.276], [4.413, 6.235, 10.675], [1.783, 7.319, 12.174], [5.697, 8.388, 11.209], [8.765, 7.758, 11.189], [8.18, 1.117, 6.371], [0.695, 7.567, 5.999], [9.844, 1.242, 8.38], [0.072, 10.287, 6.177], [0.232, 5.026, 5.528], [1.412, 10.307, 10.418], [2.716, 5.594, 5.942], [6.854, 4.629, 6.224], [5.634, 1.477, 6.591], [7.288, 1.22, 8.782], [5.678, 2.527, 11.23], [9.772, 1.103, 6.729], [8.714, 9.349, 11.64], [5.046, 8.304, 7.17], [3.22, 8.6, 8.9], [7.014, 5.933, 11.194], [5.822, 6.926, 10.581], [6.85, 6.189, 6.734], [1.73, 8.941, 9.578], [0.929, 5.877, 7.957], [10.278, 2.436, 5.931], [10.072, 8.298, 13.792], [7.044, 1.832, 7.286], [7.997, 2.194, 17.149], [3.088, 3.342, 23.618], [5.554, 8.698, 20.006], [1.839, 6.834, 25.205], [5.942, 5.089, 25.628], [1.026, 3.593, 15.686], [2.898, 10.141, 21.462], [0.692, 5.085, 25.631], [1.839, 3.337, 25.205], [6.87, 1.585, 21.76], [8.337, 3.336, 23.619], [1.186, 2.979, 20.85], [5.536, 2.015, 18.162], [9.751, 8.584, 24.1], [7.089, 3.337, 25.205], [7.054, 5.196, 21.627], [2.95, 3.475, 21.548], [0.694, 8.585, 25.625], [4.501, 8.589, 24.1], [5.616, 10.338, 23.815], [4.314, 5.116, 21.995], [5.476, 1.603, 20.263], [2.525, 7.504, 16.929], [0.694, 1.587, 25.628], [8.336, 6.84, 23.618], [9.444, 1.571, 21.973], [1.368, 0.538, 20.641], [5.566, 5.047, 20.28], [3.135, 5.09, 25.577], [8.296, 6.935, 21.481], [0.365, 6.833, 23.815], [6.652, 10.39, 19.904], [4.243, 6.704, 19.833], [1.9, 8.442, 21.183], [8.132, 10.288, 21.482], [9.416, 8.618, 21.986], [0.367, 3.337, 23.814], [3.085, 10.336, 23.617], [5.994, 3.551, 15.965], [9.752, 5.085, 24.102], [2.866, 2.204, 17.307], [1.431, 9.905, 17.585], [8.422, 6.557, 18.179], [9.372, 3.202, 19.981], [8.386, 1.59, 25.576], [1.838, 10.335, 25.202], [4.333, 6.595, 17.504], [4.004, 1.594, 21.898], [0.941, 4.569, 18.418], [9.752, 1.587, 24.101], [5.943, 1.587, 25.63], [7.087, 6.838, 25.204], [8.081, 3.286, 21.541], [3.136, 8.587, 25.575], [3.038, 6.931, 21.504], [3.136, 1.589, 25.57], [5.507, 4.991, 18.195], [8.383, 5.088, 25.573], [4.501, 5.088, 24.101], [9.553, 4.998, 22.005], [8.387, 8.588, 25.577], [8.336, 10.338, 23.619], [0.203, 4.761, 20.264], [5.615, 3.337, 23.816], [3.086, 6.837, 23.618], [5.944, 8.59, 25.628], [6.98, 8.509, 21.53], [0.363, 10.336, 23.815], [4.136, 10.378, 19.872], [4.504, 1.587, 24.099], [7.09, 10.337, 25.206], [5.615, 6.839, 23.814], [10.495, 1.514, 19.96], [7.638, 7.553, 16.647], [4.702, 10.163, 12.923], [4.976, 8.474, 18.048], [4.381, 8.589, 21.873], [8.027, 4.731, 17.73], [7.391, 5.476, 14.511], [0.556, 8.742, 15.026], [4.223, 3.418, 20.072], [1.875, 5.338, 21.221], [9.28, 10.687, 19.814], [1.937, 3.703, 17.1], [4.061, 10.612, 17.052], [3.17, 4.983, 16.873], [6.733, 3.336, 19.926], [6.776, 3.699, 12.733], [7.769, 1.995, 14.184], [10.223, 7.578, 17.53], [0.405, 7.148, 13.021], [1.046, 8.459, 16.763], [6.98, 7.06, 15.013], [8.646, 7.778, 14.281], [3.193, 9.932, 15.089], [9.01, 10.408, 15.693], [9.544, 6.437, 19.882], [0.453, 1.852, 18.367], [5.368, 6.67, 15.85], [6.57, 3.439, 17.542], [7.766, 1.061, 15.685]]}, "run_times": ["melt and quench of 2 cells with the learned potential PET-MAD, 64 runs (173 atoms): 2,351 to 5,609 s each on 4 vCPUs (AMD EPYC, Intel Xeon).", "r²SCAN relaxation, 127 runs (173 atoms): 161 to 933 s each on 16 vCPUs (AMD EPYC, Intel Xeon).", "HSE06 single point, 4 runs (173 atoms): 524 to 1,061 s each on 16 vCPUs (AMD EPYC, Intel Xeon)."]}